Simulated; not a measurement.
{"fragment": "CCHC(O)CHCC", "formula": "C6H2O", "face": "Rh(211)", "about": "Part of a network of reactions for the thermal atomic layer deposition of Rh on itself. The slab was cut from the crystal at rev-vdW-DF2's lattice (a = 3.811 Å), and is 8.4 Å thick, with its lowest 50% of atoms held. It has (111) terraces three atoms wide, between (100) steps. In rev-vdW-DF2's tests of this slab with Cl, CO and an adatom, a finer k-mesh than the energies' moved an energy of adsorption by up to 0.02 eV (1.3%), a wider cell (where the site was the same) by 0.006 eV (0.4%), and more held layers by 0.03 eV (1.7%), where the percentages are of those energies' mean size. The clean slab has no moment in rev-vdW-DF2, but r²SCAN+rVV10 has a magnetic state that is 2 meV an atom lower, which isn't used.", "method": "Plane-wave PAW DFT. rev-vdW-DF2 made the structures and vibrations, from starts that learned potentials proposed, and r²SCAN+rVV10, optB88-vdW and RPBE are single points on those structures. optB88-vdW is close kin to rev-vdW-DF2, so their agreement shows little, and RPBE has no dispersion, so it binds large fragments too weakly. A star marks what is adsorbed. Each fragment is alone in its cell on a clean face, where a film that grows is crowded and rough. Energies are electronic, with no zero-point energy unless they say so. The slab is Rh72, with its lowest 36 atoms held, in a cell of 1.07 nm² by 25 Å, with a dipole correction. Its k-mesh is 2×2 shifted for structures and 3×3 for energies, which are extrapolated from a Gaussian smearing of 0.2 eV. Each energy had a search for lower electronic states. rev-vdW-DF2's also tested for a magnet, and the other methods have spin only where it found one. Free molecules and solids were relaxed in rev-vdW-DF2 too, in cells and meshes of their own, and each method has one cutoff for them and the slab. Atoms count as bonded within 1.22 times the sum of their covalent radii plus 0.1 Å, and hollows of different stacking aren't told apart. Wavenumbers are with the slab held still, so by the reduced mass the stretch of a bond to one of its atoms is too low, by up to about half where that atom is much the lighter.", "search": "The learned potential PET-MAD relaxed 112 starts, which were made by docking it at random sites. It then tried 96 changes to the lowest. Another learned potential relaxed 144 more starts. DFT relaxed 5 of the proposed structures.", "known_errors": ["Against 9 binding energies of H, O and small molecules on Ru, Rh and Ir, derived from measurements, the mean absolute error was 0.33 eV (29% of the mean size) in rev-vdW-DF2, 0.49 (43%) in r²SCAN+rVV10, 0.33 (29%) in optB88-vdW and 0.29 (25%) in RPBE. In rev-vdW-DF2, all of them were too strong. RPBE's error is mostly that of NH₃ and two alkanes, which it binds too weakly or not at all. In rev-vdW-DF2, 7 differences between them of over 0.2 eV (0.61 on average) were 25% off, and 100% had the right sign. So rev-vdW-DF2 missed our pass mark (0.2 eV and 25%, with differences under 50% off and 85% right in sign). Trends between faces are barely tested. No measured case had a halogen, a precursor or a large ligand, or was on Mo or a compound.", "A random 75 early fragments were searched again, about three times as hard and from another seed. In rev-vdW-DF2 that found a state over 0.1 eV lower (3% of a mean formation energy) in 6 of them, by at most 0.8 eV. The larger ones among them had had about 50 to 65 starts on PET-MAD, where later ones have 112."], "first_starts_that_became_something_else_on_PET-MAD": {"cyclo[C(O)CHCCCCH]*": 4, "cyclo[C(C)CCHC(O)CH]*": 2, "cyclo[C(O)CH(CC)CCH]*": 1, "CCHC(C)(O)CHC*": 1}, "formation_energy_eV": {"reaction": "6 CH4(g) + H2O(g) → CCHC(O)CHCC* + 12 H2(g)", "rev-vdW-DF2": 6.75, "r²SCAN+rVV10": 7.44, "optB88-vdW": 6.9, "RPBE": 9.0, "range": "2.25 eV, 30% of their mean size (0.69 eV without RPBE)", "signs": "agree"}, "in_rev-vdW-DF2": {"bonded": "C to 3 Rh (×2); C to 2 Rh; C to 1 Rh (×2)", "bonds_to_the_slab_Å": {"C1–Rh(s)": [2.0, 2.01, 2.05], "C2–Rh(s)": [2.07, 2.19], "C3–Rh(s)": [2.13], "C7–Rh(s)": [2.26], "C9–Rh(s)": [1.99, 1.99, 2.03]}, "own_bonds_Å": {"C1–C2": 1.41, "C2–C3": 1.43, "C3–H4": 1.09, "C3–C5": 1.5, "C5–O6": 1.23, "C5–C7": 1.5, "C7–H8": 1.1, "C7–C9": 1.44}, "bader_charge_e": -0.95, "bader_charges_e": {"C1": -0.31, "C2": -0.2, "C3": -0.08, "H4": 0.09, "C5": 0.97, "O6": -1.07, "C7": -0.12, "H8": 0.08, "C9": -0.31}, "work_function_eV": {"clean": 5.15, "with_it": 5.7}, "d_band_centre_of_the_bonded_atoms_when_clean_eV": -1.77, "largest_move_of_a_slab_atom_Å": 0.2, "wavenumbers_cm-1": "64 150 259 288 308 336 388 398 436 444 493 542 592 620 697 773 826 853 970 1091 1145 1248 1268 1355 1623 2972 3043", "poses_and_their_eV_above_it_on_the_structures_mesh": [["C to 3 Rh (×2); C to 2 Rh; C to 1 Rh (×2)", 0.0], ["C to 4 Rh; C to 2 Rh; C to 1 Rh (×2); C to 3 Rh", 0.13], ["C to 3 Rh (×2); C to 2 Rh; C to 1 Rh (×2); O to 1 Rh", 0.23], ["C to 4 Rh (×2); C to 2 Rh; C to 1 Rh (×3); O to 2 Rh", 0.25], ["C to 4 Rh; C to 1 Rh (×2); C to 3 Rh", 0.49]], "structure_Å": "C1 0.00 0.00 0.11; C2 -0.78 -0.83 0.93; C3 -1.81 -0.69 1.92; H4 -1.88 -1.45 2.70; C5 -2.55 0.56 2.32; O6 -2.91 0.69 3.48; C7 -2.98 1.56 1.28; H8 -3.46 2.42 1.78; C9 -2.25 1.91 0.10; Rh(s) 0.83 -1.02 -1.40; Rh(s) -1.33 0.72 -1.27; Rh(s) 1.17 1.50 -0.52; Rh(s) -2.77 -1.18 0.08; Rh(s) -0.56 -2.70 0.08; Rh(s) -4.70 0.69 0.09; Rh(s) -3.42 2.43 -1.43; Rh(s) -0.98 3.29 -0.58"}, "run_times": ["a search for a fragment's poses with the learned potential PET-MAD (81 atoms): 633 s on 16 vCPUs (AMD EPYC).", "relaxations with a learned potential, and not DFT (81 atoms): 23 s on one shared H100.", "rev-vdW-DF2 relaxation of a slab, 6 runs (72 to 81 atoms): 34 to 586 s each on 16 vCPUs (AMD EPYC, Intel Xeon).", "rev-vdW-DF2 single point on a slab, with a search for lower electronic states, 3 runs (72 to 81 atoms): 25 to 450 s each on 16 vCPUs (AMD EPYC).", "r²SCAN+rVV10 single point on a slab, with a search for lower electronic states, 2 runs (72 to 81 atoms): 122 to 209 s each on 16 vCPUs (AMD EPYC).", "optB88-vdW single point on a slab, with a search for lower electronic states, 2 runs (72 to 81 atoms): 38 to 83 s each on 16 vCPUs (AMD EPYC).", "RPBE single point on a slab, with a search for lower electronic states, 2 runs (72 to 81 atoms): 29 to 43 s each on 16 vCPUs (AMD EPYC, Intel Xeon).", "rev-vdW-DF2 force constants of an adsorbate by finite differences in the DFT code, 2 runs (81 atoms): 580 to 782 s each on 16 vCPUs (AMD EPYC, Intel Xeon)."]}